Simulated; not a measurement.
{"formula": "SrPbI4", "space_group": "P2/m", "property": "orbital make-up of the electronic states", "method": {"name": "r²SCAN+rVV10, with Löwdin's projections of the states", "program": "our DFT code", "known_error": "In our tests on 61 crystals, our DFT code and VASP agreed within 0.05 eV on a centre and 1 point on a share nine times in ten, but another choice of orbitals often changes a share by 10 to 60% of itself, and typically moves a centre by 0.1 eV, or by 0.3 for an early metal's d and 0.7 for a metal's p."}, "notes": ["Our DFT code projects the states on free atoms' orbitals, made orthogonal by Löwdin's method, and our own script averages over energy, so counts and shares are approximate.", "A shell's centre is the mean energy of the middle 80% of its filled states, over all its element's atoms, and its marks are the means around their 10% and 90% points. Its count includes its share of the bonds, so a formally empty shell has one too.", "Energies are from the valence-band top, and states are counted down to −17 eV. A shell may have gaps between its marks, so its centre is a mean and needn't be a level. Weight in a distant band can pull a mark far out, and the centre too.", "The shares of the highest filled and the lowest empty state are means over any states that are degenerate with them. Those within 0.3 eV can differ, since a flatter band nearby can outweigh that state.", "The rest of the states lies in shells that aren't named, such as most elements' outer s, or in no orbital, as between the atoms. Most metals' empty p shells aren't projected on, so their neighbours' counts and shares take in part of that weight.", "The empty d shell of Sr is projected on for the shares, and not for the counts.", "The d shell of Sr is wide enough to take in part of the neighbours' states, so its weight in the filled states can be too high.", "These states are calculated without spin–orbit coupling, which would split I 5p and Pb 6p.", "The remaining notes are on the crystal's structure and ground state.", "Without spin–orbit coupling, the gap in r²SCAN+rVV10 of a halide of Tl or Pb is typically about 10% too narrow.", "With spin–orbit coupling a gap in r²SCAN+rVV10 is usually too narrow, so it needn't be nearer the real one than the gap without."], "values": {"filled_shells": {"Pb 6s": {"electrons_per_atom": 2.0, "centre_eV": -6.7, "lower_mark_eV": -8.3, "upper_mark_eV": -1.4}, "Pb 6p": {"electrons_per_atom": 1.6, "centre_eV": null, "lower_mark_eV": null, "upper_mark_eV": -1.4}, "I 5p": {"electrons_per_atom": 5.5, "centre_eV": -1.31, "lower_mark_eV": -2.4, "upper_mark_eV": -0.5}}, "shares_within_0.3_eV_of_the_valence_band_top_percent": {"I 5p": 82, "Pb 6s": 13, "Sr 4d": 3, "the rest": 1}, "shares_within_0.3_eV_of_the_conduction_band_bottom_percent": {"Pb 6p": 73, "I 5p": 14, "Sr 4d": 1, "the rest": 12}, "shares_of_the_highest_filled_state_percent": {"I 5p": 86, "Pb 6s": 13}, "shares_of_the_lowest_empty_state_percent": {"Pb 6p": 76, "I 5p": 11, "the rest": 13}}, "structure": {"cell": {"a": 6.992, "b": 4.652, "c": 8.087, "beta": 90.17}, "sites": [["Sr", "1a", 0, 0, 0], ["Pb", "1f", 0, 0.5, 0.5], ["I", "2m", 0.2616, 0, 0.3365], ["I", "2n", 0.2636, 0.5, 0.8302]], "relaxed_in": "r²SCAN+rVV10", "starting_structure": "a calculated one from the Alexandria database"}, "ground_state": {"method": "r²SCAN+rVV10", "program": "our DFT code", "energy_above_hull_meV_per_atom": 7, "magnetic_order": "none"}, "notes_on_the_results": {"notes": ["Part of Pb 6p lies far down, among the s bands, which pull its lower mark down to −10.8 eV, and can pull its centre too, which comes out at −2.95 eV, so neither is given as a value."]}, "run_times": {"this_property": ["Our DFT code, r²SCAN+rVV10 single point with density of states, 2 runs (6 atoms, 72 k-points, 672-point k-mesh for the density of states): 12 to 13 s each on 16 vCPUs (AMD EPYC).", "Of these, the runs added for the analysis of the shells (methods run: r²SCAN+rVV10) used 3.2 vCPU-minutes.", "Of these, the runs added for the analysis of the band edges (methods run: r²SCAN+rVV10) used 3.5 vCPU-minutes.", "A calculation may also rest on runs that weren't added for it."]}}